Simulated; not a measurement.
{"formula": "C14H28Cu2O20", "space_group": "P-1", "property": "surface energy and band edges", "of": {"face": "(0 1 0)", "termination": "H (out of HO), with H at 0.39 Å, H (out of H2O) at 0.58 Å, HO (out of H2O) at 0.72 Å, O (out of HO) at 1.31 Å and H at 1.51 Å beneath it as cut"}, "method": {"name": "r²SCAN+rVV10 on a slab, with HSE06 for the band edges that are marked so", "program": "dft", "known_error": "Magnets with a gap are untested, and on ten faces of other crystals ionisation energies were on average 0.8 eV too low in r²SCAN and 0.4 eV off in HSE06, and up to 1.7 and 1.1 too low."}, "notes": ["The slab was started in the crystal's magnetic order, and no other was tried at the face.", "The band edges are the crystal's own, and leave out the face's states in the gap.", "Layers, chains or molecules can stay where the learned potential left them, with forces under the limit, so the outer atoms' moves are unsure.", "The moments are sizes, for each element's outermost atoms, however deep those lie. Each is within a sphere whose radius is about 0.4 of its atom's shortest bond, so a change in that bond at the face changes the value by that alone.", "The cut isn't flat, but goes round some atoms.", "The cut breaks only hydrogen bonds, 12.0 H···O (1.70 to 1.99 Å) per nm², for the two new faces together.", "The slab's atoms weren't shaken in DFT, so any distortion that orders the orbitals at the face may have been missed. In our tests with a U on six faces whose ions have a choice of orbitals, shaking lowered two surface energies, by 12 and 23%.", "The slab is bare and stoichiometric. A learned potential (PET-OMat) chose its cut and starting positions, from which r²SCAN+rVV10 relaxed it, with its middle held. A reconstruction may have been missed.", "The remaining notes are on the crystal's structure and ground state.", "r²SCAN binds monovalent Cu in oxides too weakly against divalent Cu and the metal, by about 0.1 eV for each Cu atom in our test against measurement. So it makes Cu₂O unstable against CuO and Cu, though the real one is stable.", "Without a U, the gap in r²SCAN+rVV10 of a compound with moments on an open d shell can be several times too narrow.", "r²SCAN+rVV10 can choose the wrong magnetic order, or give one to a crystal that really has none."], "caution": "Some of these results are doubtful; see the notes after them.", "structure": {"cell": {"a": 7.166, "b": 8.143, "c": 9.439, "alpha": 83.87, "beta": 79.03, "gamma": 76.42}, "sites": [["Cu", "2i", 0.2109, 0.2045, 0.4143], ["H", "2i", -0.0373, 0.6109, 0.9186], ["H", "2i", 0.0736, 0.7248, 0.7169], ["H", "2i", 0.0886, 0.8919, 0.6164], ["H", "2i", 0.1034, 0.4938, 0.8058], ["H", "2i", 0.2105, 0.4931, 0.2719], ["H", "2i", 0.3107, 0.6398, 0.8959], ["H", "2i", 0.3469, 0.2575, 0.8649], ["H", "2i", 0.3882, 0.6719, 0.0303], ["H", "2i", 0.409, 0.113, 0.1005], ["H", "2i", 0.3806, 0.3609, 0.1839], ["H", "2i", 0.3429, 0.4696, 0.6151], ["H", "2i", 0.464, 0.58, 0.3202], ["H", "2i", 0.4845, 0.6919, 0.5875], ["H", "2i", 0.4694, 0.8485, 0.4678], ["C", "2i", 0.0178, 0.9588, 0.069], ["C", "2i", 0.1092, 0.1446, 0.8572], ["C", "2i", 0.1137, 0.2109, 0.7031], ["C", "2i", 0.1788, 0.983, 0.126], ["C", "2i", 0.2649, 0.8718, 0.2458], ["C", "2i", 0.2527, 0.1764, 0.9222], ["C", "2i", 0.287, 0.0957, 0.0561], ["O", "2i", 0.0534, 0.7817, 0.6213], ["O", "2i", 0.0956, 0.5864, 0.8679], ["O", "2i", 0.1166, 0.363, 0.6696], ["O", "2i", 0.132, 0.1027, 0.6099], ["O", "2i", 0.2501, 0.3751, 0.2486], ["O", "2i", 0.2912, 0.7139, 0.2363], ["O", "2i", 0.3222, 0.9397, 0.3383], ["O", "2i", 0.4156, 0.6789, 0.9251], ["O", "2i", 0.4313, 0.5159, 0.6566], ["O", "2i", 0.4725, 0.2001, 0.4461]], "relaxed_in": "r²SCAN+rVV10", "starting_structure": "a measured one from the Crystallography Open Database", "slab": {"atoms": 192, "thickness_A": 23.7, "surface_cell": {"a": 7.17, "b": 9.44, "gamma": 101.0}}}, "values": {"surface_energy_J_per_m2": 0.28, "ionisation_energy_eV": 5.49, "electron_affinity_eV": 3.98, "ionisation_energy_hse06_eV": 6.02, "electron_affinity_hse06_eV": 2.7, "gap_at_face_eV": 1.38, "filled_surface_states_above_valence_top_eV": 0.13, "tensile_surface_stress_averaged_over_directions_N_per_m": 0.5, "outer_atoms_move_out_from_slab_middle_A": {"H": -0.93}, "moment_within_spheres_of_topmost_atoms_μB": {"Cu": 0.72}, "their_moment_within_spheres_in_the_crystal_μB": {"Cu": 0.73}}, "ground_state": {"method": "r²SCAN+rVV10", "program": "dft", "energy_above_hull_meV_per_atom": 99, "magnetic_order": "ferromagnetic", "kind_of_order_is_decided_in_this_method": false}, "notes_on_the_results": {"notes": ["Relaxing moves H atoms by up to 2.8 Å, so the values are of a face that has rearranged, and may no longer end as it was cut.", "Another cut of this face gives 0.29 J/m².", "The remaining notes are on the crystal's structure and ground state.", "The crystal's relaxation moved far from the starting structure.", "Its volume ends 11% smaller than in the measured structure from which it began. The calculation leaves out thermal and zero-point expansion.", "The magnetic order is undecided, since the lowest states are too close to rank with confidence.", "The gap depends on the order: in r²SCAN+rVV10 and on the same k-points, another state, with opposed spins and no net moment, has a gap that is 0.09 eV wider."]}, "run_times": {"this_property": ["The learned potential PET-OMat, first guess at the structure, which DFT may not use (64 atoms): 33 s on 4 vCPUs (AMD EPYC).", "The learned potential PET-OMat, screening and relaxations of candidate slabs, 6 runs: from 10 s (at most 96 atoms) to 41 min (at most 200 atoms, 14 faces) on 16 vCPUs (AMD EPYC), summing to 63 min.", "r²SCAN+rVV10 relaxation in a fixed cell, 8 runs (spin-polarised, cell with vacuum): from 2.1 min (128 atoms, 6 k-points, 13 steps) to 5.8 min (320 atoms, 3 k-points, 12 steps) on 16 vCPUs (AMD EPYC), summing to 24 min.", "r²SCAN+rVV10 single point, 14 runs (spin-polarised): from 12 s (64 atoms, 24 k-points) to 3.2 min (320 atoms, 6 k-points, cell with vacuum) on 16 vCPUs, summing to 16 min.", "r²SCAN+rVV10 single point with band energies, 5 runs (spin-polarised): from 17 s (64 atoms, 18 k-points, bands at 1 k-point) to 5.8 min (320 atoms, 6 k-points, bands at 11 k-points, cell with vacuum) on 16 vCPUs (AMD EPYC), summing to 16 min.", "HSE06 single point with band energies (64 atoms, 18 k-points, bands at 1 k-point, spin-polarised): 57 s on 32 vCPUs (AMD EPYC).", "HSE06 single point, 3 runs (128 atoms, 4 k-points, spin-polarised, cell with vacuum): 2.6 to 4.1 min each on 16 vCPUs (AMD EPYC), summing to 9.9 min.", "Together these used 35 vCPU-hours.", "These runs were for 4 cuts of its faces together."]}}